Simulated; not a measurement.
{"formula": "Cu2ZnAl", "space_group": "Fm-3m", "property": "Bader charges", "method": {"name": "r²SCAN, with Bader's analysis of the density", "program": "our DFT code", "known_error": "In our tests on over 100 crystals, our DFT code's and VASP's mean charges of an element differed by 0.01 e in the median, and by about 0.3 e at most, in perchlorates, where our DFT code's match a calculation with all the electrons."}, "notes": ["A Bader charge is not an oxidation state: in a salt it's usually smaller, and in an alloy it also counts how the atoms share the space.", "Our own script averages the atoms' charges, and gives any maximum of the density on a bond between two like atoms of a non-metal or metalloid to those atoms.", "Electrons between the atoms, as in an electride, count as an atom's unless the density has a maximum there."], "structure": {"cell": {"a": 5.868}, "sites": [["Cu", "8c", 0.25, 0.25, 0.25], ["Zn", "4a", 0, 0, 0], ["Al", "4b", 0.5, 0.5, 0.5]], "relaxed_in": "r²SCAN", "starting_structure": "a calculated one from the Materials Project"}, "values": {"mean_charges_e": {"Cu": -0.8, "Zn": 0.1, "Al": 1.49}, "mean_basin_volumes_Å3": {"Cu": 15.1, "Zn": 12.3, "Al": 8.0}}, "ground_state": {"method": "r²SCAN", "program": "our DFT code", "energy_above_hull_meV_per_atom": 12, "magnetic_order": "none"}, "run_times": {"this_property": ["Our DFT code, r²SCAN single point with Bader charges (4 atoms, 16×16×16 k-mesh): 9 s on 4 vCPUs (AMD EPYC)."]}}